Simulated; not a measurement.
{"formula": "Ag6Zn2Ga3", "space_group": "R-3m", "property": "optical response and colour of a metal", "method": {"name": "r²SCAN", "program": "dft", "known_error": "In our tests on 21 metals, its reflectance near 633 nm missed the measured one by 4 percentage points in the median, but by 19 to 28 in copper, TiN and AuAl₂, and in an earlier test by 38 in VN."}, "notes": ["The spectrum is that of independent particles, without local fields or spin–orbit coupling. The free electrons' damping isn't calculated, but taken as 0.1 eV. The transitions between bands are smeared by 0.1 eV, and their lifetimes, which would smooth peaks and dips, are left out.", "A reflectance is a flat surface's at normal incidence, and the colour is that of its mirror reflection in daylight. They and ε are means over polarisations. The film is free-standing and has that mean ε, and the sunlight is AM1.5G. The sphere is far smaller than the wavelength, and a value for a range is a mean over photon energy.", "r²SCAN puts the filled d bands of Ag too high, so any transitions from them begin too low, in a true metal by some tenths of an eV.", "The lowest plasmon is taken as the first energy at which ε₁ rises through zero with an ε₂ under 2, or under 5 if that zero is sharp. The strongest peak of energy loss can lie far higher. Over 8 eV ε₁ often grazes zero, so the plasmon can be many eV wide, and another zero could have counted. Its energy hasn't been tested against measurement."], "values": {"unscreened_plasma_energy_of_free_electrons_eV": 7.77, "least_unscreened_plasma_energy_over_polarisations_eV": 7.41, "polarisation_of_plasmon_and_onset": "none, as they are those of the mean ε", "lowest_plasmon_eV": 9.94, "interband_onset_eV": null, "reflectance_percent": {"450 nm": 82, "550 nm": 84, "633 nm": 85, "650 nm": 85}, "permittivity_at_633_nm": {"ε1": -27, "ε2": 12}, "interband_ε2": {"0.5 eV": 119, "0.75 eV": 77, "1 eV": 51, "1.25 eV": 33, "1.5 eV": 17, "2 eV": 11, "3 eV": 4.5, "5 eV": 3.5}, "plasmonic_quality_−ε1/ε2_at_633_nm": 2.1, "colour_CIELAB": {"L*": 93, "a*": 0, "b*": 1, "C*": 1}, "sunlight_absorbed_by_an_opaque_piece_percent": 14, "daylight_through_a_10_nm_film_percent": 24, "width_of_hyperbolic_range_eV": 0.0, "absorption_of_a_small_sphere_in_water_um2_per_um3": {"400 to 700 nm": 9.4, "700 to 1350 nm": 1.6}, "mean_interband_ε2_from_800_to_2500_nm": 57}, "structure": {"cell": {"a": 2.919, "c": 74.188}, "sites": [["Ag", "6c", 0, 0, 0.0921], ["Ag", "6c", 0, 0, 0.1827], ["Ag", "6c", 0, 0, 0.364], ["Zn", "6c", 0, 0, 0.4548], ["Ga", "3a", 0, 0, 0], ["Ga", "6c", 0, 0, 0.272]], "relaxed_in": "r²SCAN", "starting_structure": "a calculated one from the Alexandria database"}, "ground_state": {"method": "r²SCAN", "program": "dft", "energy_above_hull_meV_per_atom": 56, "magnetic_order": "none"}, "notes_on_the_results": {"notes": ["The free electrons' plasma energy is 7.77 eV (7.9 across c and 7.4 along c). With the transitions between bands, the lowest plasmon lies at 9.94 eV, where the mean ε₁ rises through zero and ε₂, with the free electrons' part, is 1.4.", "Up to 8 eV, the mean ε₂ of the transitions between bands has a local peak of 4.2 at 5.3 eV. It is already over 1 at 0.3 eV, the lowest energy that is looked at, so no onset is given. A clear window, in which it stays under 1 just above the plasmon, is looked for only where the plasmon lies under 5 eV.", "At 633 nm, by axis, ε is −32 + 9.0i across c and −16 + 20i along c. Depending on the polarisation, it reflects 91% across c and 71% along c, a contrast of 20 points.", "Between 0.5 and 5 eV, a small sphere of it in water absorbs with its most prominent peak at 4.60 eV, where its cross-section for each volume is 154 μm² per μm³ and ε is −2.9 + 2.9i for the polarisation that absorbs most. The sphere's plasmon needs ε₁ near −3.5 and a small ε₂."]}, "run_times": {"this_property": ["r²SCAN single point with independent-particle optics (11 atoms, 484 k-points, 145 bands, k·p interpolation between the k-points): 3.4 min on 4 vCPUs (Intel Xeon)."]}}